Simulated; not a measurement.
{"material": "amorphous TiO₂", "defect": "Hf in place of Ti", "method": "These results are calculated by density functional theory, in the hybrid HSE06 unless a key names another functional. The film is modelled by 6 periodic cells, with no surface, which were chosen from 8 for a low energy and a wide gap. First the learned potential PET-MAD-S 1.6 quenched them from the melt at about 50 K/ps, with springs to keep hot anions from pairing. r²SCAN then aged each by keeping whichever of over 100 local disturbances lowered it, and r²SCAN+rVV10 relaxed it to zero stress. Plain r²SCAN then relaxed its atoms once more. Each site is a random Ti atom of a cell. The film only relaxes about the defect, and isn't melted or annealed with it, so an impurity that was there during growth may be bonded otherwise. Our plane-wave PAW DFT code relaxed each charge at fixed volume and spin, first in r²SCAN (500 eV) from distorted starts and from the neighbouring charges' structures, and then in HSE06 (450 eV) from the best of those, at Γ. Spin–orbit coupling and zero-point motion are left out. Charged cells have Kumagai and Oba's correction, and vertical levels that of Gake et al., both in our own code, with the film's dielectric constants from perturbation theory in r²SCAN, at Γ in one to three of its cells.", "known_error": "In our tests, mostly on vacancies, H and main-group guests in oxides and nitrides, a site's thermodynamic level in HSE06 moved by 0.05 eV in VASP at the same structures (root mean square), by 0.2 in a cell four times as large, and by 0.2 with 60% more starts, which moved a mean of six sites by 0.1. Most hardly moved, and a few by 1 eV or more. Those starts moved HSE06's vertical levels by 0.4 eV, and formation energies in both HSE06 and r²SCAN by 0.2, apart from two sites in Si₃N₄. Where we compared them, HSE06's gaps of such cells lay from about 1.5 eV under measured ones (SiO₂ and AlN) to about 1 over (Nb₂O₅), so whether a level near an edge is in a real film's gap isn't settled.", "check_against_measurements": "In HSE06, eleven vertical levels in amorphous oxides were 0.9 eV from measured absorption, photoemission and detrapping energies (root mean square), which misses our bar of 0.6, though an absorption also has the attraction that these leave out. The error in a change was 1.2 eV, against 2.1 for predicting none. HSE06's thermodynamic levels in two silicate glasses failed against redox potentials in melts: under 80% of pairs were in order, and changes were worse than predicting none. A melt compensates each charge and these cells don't, and the errors follow the defect's charge, by about 1 eV for each unit.", "definitions": "A level is the Fermi level at which two relaxed charges are equal in energy, whatever barrier lies between them. A vertical level keeps the atoms of its first charge, and has no attraction between electron and hole. Each method's edges are its own highest filled and lowest empty levels of the same cell with nothing added. They can be tail states, and they and the film's own traps can lie on the miscoordinated atoms that a fast quench leaves. U is the level at which a charge gains an electron less that at which it loses one. It is given only at sites where every carrier is on or beside the defect, and the spin on the Hf changes in both steps with no bond between anions made or broken, so its mean needn't be the difference of the mean levels. A carrier counts as spread if under about half of it lies in a sphere of 15 atoms' volume. So small a cell can't hold a shallow, hydrogen-like state. A state with no unpaired electron is spin-restricted. Each method has its own state of each charge, which is the lowest that it found, except that one with a spread carrier has to be 0.7 eV lower to count, and one with a carrier trapped elsewhere 0.5 eV. Charges that weren't tried can be lower, as the film itself can trap further carriers. A bond is any contact within 0.45 Å of the covalent radii's sum that no third atom bridges at over 80°. Formation energies have the Fermi level at the method's own valence edge, and exchange atoms with hcp Hf and ω-Ti. They leave out what the glass itself gained, where undoing the defect shows a gain. If the Hf held all the change, its formal valence would be the charge plus 4. An atom's spin or share is that in its Voronoi cell.", "charges_tried": ["+1", "0", "−1"], "site": "2 of 6", "place_angstrom": [6.54, 6.63, 0.21], "bonds_of_the_Ti_that_was_there_in_r2scan": "O at 1.79, O at 1.89, O at 1.93, O at 1.98, O at 2.21, O at 2.27 Å", "the_host_cells_atoms_by_number_of_bonds_in_r2scan": {"O": {"2": 16, "3": 46, "4": 10}, "Ti": {"5": 8, "6": 26, "7": 2}}, "structure_before_relaxing_made_from_the_r2scan_host": {"lattice_angstrom": [[10.793, -0.065, -0.27], [-0.067, 10.968, -0.284], [-0.276, -0.288, 10.715]], "positions_angstrom": {"O1": [7.68, 6.9, 1.8], "O2": [7.91, 8.21, 5.47], "O3": [10.62, 1.47, -0.19], "O4": [2.48, 8.18, 9.56], "O5": [7.06, 0.1, 5.81], "O6": [9.34, 9.24, 10.44], "O7": [0.48, 2.34, 2.52], "O8": [8.64, 2.74, 4.87], "O9": [9.69, 10.28, 5.7], "O10": [10.11, 0.92, 4.14], "O11": [2.57, 9.88, 7.36], "O12": [8.84, 8.46, 7.78], "O13": [8.07, 4.98, 10.7], "O14": [4.33, 8.24, 6.93], "O15": [4.32, 9.82, 9.29], "O16": [4.97, 2.05, 4.67], "O17": [9.86, 8.01, 3.84], "O18": [8.25, 10.81, 8.24], "O19": [2.88, 0.3, 4.16], "O20": [3.62, 3.24, 7.32], "O21": [2.43, 6.11, 8.13], "O22": [8.29, 9.58, 2.93], "O23": [10.29, 6.23, 5.7], "O24": [3.7, 8.66, 4.06], "O25": [3.19, 6.56, 1.28], "O26": [7.42, 1.4, 3.32], "O27": [0.3, 3.58, 5.52], "O28": [8.16, 3.48, 1.76], "O29": [2.38, 2.29, 10.95], "O30": [8.43, 4.74, 6.47], "O31": [6.6, 2.62, 6.76], "O32": [1.12, 6.57, 0.01], "O33": [5.7, 4.17, 8.3], "O34": [7.05, 7.51, 9.61], "O35": [1.03, 5.68, 3.93], "O36": [1.36, 1.11, 6.26], "O37": [6.39, 9.19, 7.71], "O38": [5.96, 7.65, 3.84], "O39": [5.81, 10.2, 2.46], "O40": [5.01, 2.38, 9.98], "O41": [9.69, 2.17, 7.36], "O42": [9.18, 0.67, 1.75], "O43": [7.97, 2.4, 9.58], "O44": [7.0, 10.34, -0.1], "O45": [4.77, 6.48, 9.31], "O46": [5.75, 0.61, 8.55], "O47": [2.72, 3.16, 4.46], "O48": [0.59, 8.34, 7.14], "O49": [8.39, 5.83, 3.86], "O50": [1.73, 4.38, 1.92], "O51": [5.93, 4.85, 0.42], "O52": [4.22, 0.58, 0.74], "O53": [0.42, 10.17, 2.49], "O54": [2.4, 7.18, 5.72], "O55": [1.58, -0.3, 0.36], "O56": [0.13, 0.1, 8.54], "O57": [4.55, 3.57, 2.22], "O58": [5.46, 7.79, 1.02], "O59": [10.3, 5.99, 1.4], "O60": [1.02, 9.45, 4.84], "O61": [9.71, 6.04, 8.53], "O62": [3.93, 5.65, 4.1], "O63": [3.25, 9.34, 1.69], "O64": [4.84, 5.87, 6.65], "O65": [3.21, 4.57, 9.9], "O66": [4.19, 0.79, 6.79], "O67": [9.92, 4.03, 3.16], "O68": [1.45, 7.81, 3.03], "O69": [10.62, 3.69, 10.07], "O70": [6.11, 4.32, 4.86], "O71": [7.11, 6.44, 7.26], "O72": [6.73, 1.64, 0.95], "Ti73": [6.8, 1.71, 5.08], "Ti74": [9.37, 1.26, 8.88], "Ti75": [3.12, 1.49, 5.43], "Ti76": [2.88, 6.72, -0.52], "Ti77": [1.0, 2.9, 0.78], "Ti78": [0.69, 7.38, 4.84], "Ti79": [9.46, 4.66, 4.98], "Ti80": [4.55, 10.14, 7.52], "Ti81": [5.34, 11.38, 10.14], "Ti82": [0.75, 10.3, 6.89], "Ti83": [3.88, 4.9, 8.06], "Ti84": [4.17, 7.09, 5.09], "Ti85": [10.0, 9.93, 3.7], "Ti86": [7.85, 7.73, 3.62], "Ti87": [5.73, 7.37, 8.01], "Ti88": [4.15, 3.65, 0.41], "Ti89": [9.19, 2.19, 3.0], "Ti90": [4.51, 3.84, 3.96], "Ti91": [1.5, 6.31, 1.97], "Ti92": [8.02, 9.75, 6.44], "Ti93": [6.54, 4.63, 6.6], "Ti94": [3.15, 10.07, -0.01], "Ti95": [9.02, 6.75, 7.08], "Ti96": [10.62, 10.78, 0.53], "Ti97": [1.13, 3.84, 3.64], "Ti98": [7.22, 3.37, 0.14], "Ti99": [9.9, 5.3, 10.18], "Ti100": [4.94, 8.68, 2.54], "Ti101": [7.38, 0.04, 2.01], "Ti102": [5.18, 2.3, 7.91], "Ti103": [2.29, 7.95, 7.55], "Ti104": [10.45, 1.89, 5.76], "Ti105": [2.18, 9.62, 3.31], "Ti106": [7.88, 9.18, 9.34], "Ti107": [8.73, 5.3, 2.02], "Hf108": [6.54, 6.63, 0.21]}}, "gap_in_hse06_ev": 4.27, "gap_in_r2scan_ev": 3.01, "levels": [{"charges": "+1/0", "above_valence_edge_in_hse06_ev": 0.65, "below_conduction_edge_in_hse06_ev": 3.62, "above_valence_edge_in_r2scan_ev": 0.08, "notes_on_hse06": ["Here the spin changes on the atoms beside the Hf, and hardly on the Hf itself."]}, {"charges": "0/−1", "above_valence_edge_in_hse06_ev": 3.63, "below_conduction_edge_in_hse06_ev": 0.64, "above_valence_edge_in_r2scan_ev": 2.88, "notes_on_hse06": ["Here a carrier lies mainly on the film's atoms beyond the defect's first neighbours at charge −1, in a trap that the film has anyway or that the defect made."]}], "vertical_levels": [{"from_charge": "+1", "to_charge": "0", "above_valence_edge_in_hse06_ev": 2.14, "below_conduction_edge_in_hse06_ev": 2.13}], "states_in_hse06": [{"charge": "+1", "unpaired_electrons": 1, "carriers": "on or beside the defect", "lowest_of_the_charges_tried_at_fermi_levels": "below 0.65 eV", "formation_energy_in_r2scan_ev": -1.42, "correction_included_in_hse06_ev": 0.22, "bonds_of_the_added_Hf": "O at 2.00, O at 2.03, O at 2.07, O at 2.07, O at 2.15, O at 2.17 Å", "atoms_with_most_spin": [{"atom": "O58", "spin": 0.59, "from_the_added_atom_angstrom": 2.1, "bonds": "Ti at 1.88, Hf at 2.07 Å"}, {"atom": "O25", "spin": 0.34, "from_the_added_atom_angstrom": 3.5, "bonds": "Ti at 1.89, Ti at 1.92 Å"}], "other_minima": [{"uncorrected_energy_over_this_in_hse06_ev": -0.43, "unpaired_electrons": 1, "carriers": "some trapped elsewhere in the film"}, {"uncorrected_energy_over_this_in_hse06_ev": -0.16, "unpaired_electrons": 1, "carriers": "some trapped elsewhere in the film"}], "unpaired_electrons_tried_in_either_method": [1], "starts": {"HSE06": 4, "r²SCAN": 10}, "largest_force_ev_per_angstrom": 0.043, "relaxed_positions_of_atoms_that_moved_over_0.15_angstrom": {"O51": [5.95, 4.62, 0.41], "O58": [5.16, 7.56, 1.19], "Ti84": [4.05, 7.05, 5.17], "Ti100": [4.91, 8.68, 2.69], "Hf108": [6.58, 6.51, 0.12]}}, {"charge": "0", "unpaired_electrons": 0, "lowest_of_the_charges_tried_at_fermi_levels": "above 0.65 eV and below 3.63 eV", "formation_energy_in_r2scan_ev": -1.35, "bonds_of_the_added_Hf": "O at 1.96, O at 2.03, O at 2.04, O at 2.10, O at 2.17, O at 2.23 Å", "unpaired_electrons_tried_in_either_method": [0], "starts": {"HSE06": 1, "r²SCAN": 8}, "largest_force_ev_per_angstrom": 0.03, "relaxed_positions_of_atoms_that_moved_over_0.15_angstrom": {"O48": [0.6, 8.4, 7.31], "O51": [5.92, 4.68, 0.45], "Ti84": [4.02, 7.07, 5.15]}}, {"charge": "−1", "unpaired_electrons": 1, "carriers": "some trapped elsewhere in the film", "lowest_of_the_charges_tried_at_fermi_levels": "above 3.63 eV", "formation_energy_in_r2scan_ev": 1.53, "correction_included_in_hse06_ev": -0.16, "bonds_of_the_added_Hf": "O at 1.96, O at 2.02, O at 2.04, O at 2.09, O at 2.17, O at 2.22 Å", "atoms_with_most_spin": [{"atom": "Ti89", "spin": 0.72, "from_the_added_atom_angstrom": 5.9, "bonds": "O at 2.00, O at 2.03, O at 2.04, O at 2.04, O at 2.09, O at 2.10, O at 2.16 Å"}], "unpaired_electrons_tried_in_either_method": [1], "starts": {"HSE06": 2, "r²SCAN": 7}, "largest_force_ev_per_angstrom": 0.045, "relaxed_positions_of_atoms_that_moved_over_0.15_angstrom": {"O48": [0.6, 8.4, 7.33], "O51": [5.93, 4.68, 0.45], "Ti84": [4.03, 7.07, 5.15]}}]}